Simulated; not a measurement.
{"formula": "MoPt2Ge2Si", "space_group": "Pmc2_1", "property": "optical response and colour of a metal", "method": {"name": "r²SCAN", "program": "dft", "known_error": "In our tests on 21 metals, its reflectance near 633 nm missed the measured one by 4 percentage points in the median, but by 19 to 28 in copper, TiN and AuAl₂, and in an earlier test by 38 in VN."}, "notes": ["The spectrum is that of independent particles, without local fields or spin–orbit coupling. The free electrons' damping isn't calculated, but taken as 0.1 eV. The transitions between bands are smeared by 0.1 eV, and their lifetimes, which would smooth peaks and dips, are left out.", "A reflectance is a flat surface's at normal incidence, and the colour is that of its mirror reflection in daylight. They and ε are means over polarisations. The film is free-standing and has that mean ε, and the sunlight is AM1.5G. The sphere is far smaller than the wavelength, and a value for a range is a mean over photon energy. The dip is the lowest clear local minimum from 390 to 750 nm, and its place is only rough.", "The lowest plasmon is taken as the first energy at which ε₁ rises through zero with an ε₂ under 2, or under 5 if that zero is sharp. The strongest peak of energy loss can lie far higher. Over 8 eV ε₁ often grazes zero, so the plasmon can be many eV wide, and another zero could have counted. Its energy hasn't been tested against measurement."], "values": {"unscreened_plasma_energy_of_free_electrons_eV": 3.43, "least_unscreened_plasma_energy_over_polarisations_eV": 2.49, "polarisation_of_plasmon_and_onset": "along a", "lowest_plasmon_eV": 20.29, "interband_onset_eV": null, "reflectance_percent": {"450 nm": 46, "550 nm": 45, "633 nm": 47, "650 nm": 48}, "permittivity_at_633_nm": {"ε1": 11, "ε2": 19}, "dip_in_reflectance": {"wavelength_nm": 550, "reflectance_percent": 45}, "interband_ε2": {"0.5 eV": 21, "0.75 eV": 11, "1 eV": 10, "1.25 eV": 13, "1.5 eV": 19, "2 eV": 18, "3 eV": 18, "5 eV": 14}, "colour_CIELAB": {"L*": 73, "a*": 1, "b*": 0, "C*": 1}, "sunlight_absorbed_by_an_opaque_piece_percent": 52, "daylight_through_a_10_nm_film_percent": 25, "width_of_hyperbolic_range_eV": 0.0, "absorption_of_a_small_sphere_in_water_um2_per_um3": {"400 to 700 nm": 9.1, "700 to 1350 nm": 3.8}, "mean_interband_ε2_from_800_to_2500_nm": 14}, "structure": {"cell": {"a": 3.576, "b": 9.325, "c": 5.595}, "sites": [["Mo", "2a", 0, 0.105, 0], ["Pt", "2a", 0, 0.2189, 0.4962], ["Pt", "2b", 0.5, 0.4722, 0.506], ["Ge", "2b", 0.5, 0.0653, 0.3242], ["Ge", "2b", 0.5, 0.2766, 0.8177], ["Si", "2a", 0, 0.3775, 0.1638]], "relaxed_in": "r²SCAN", "starting_structure": "a calculated one from the Open Quantum Materials Database"}, "ground_state": {"method": "r²SCAN", "program": "dft", "energy_above_hull_meV_per_atom": 12, "magnetic_order": "none"}, "notes_on_the_results": {"notes": ["The free electrons' plasma energy is 3.43 eV (4.0 along a, 2.5 along b and 3.6 along c). The plasmon is given for light polarised along a, where the crystal conducts best. That polarisation's ε₁ first rises through zero at 0.94 eV, but with an ε₂ of 12 that is too damped to count as a plasmon. The lowest zero that is sharp, or has little loss, is the plasmon at 20.29 eV.", "Up to 8 eV, the mean ε₂ of the transitions between bands has a local peak of 21 at 1.7 eV. For light polarised along a, the ε₂ of the transitions between bands is already over 1 at 0.3 eV, the lowest energy that is looked at, so no onset is given. A clear window, in which it stays under 1 just above the plasmon, is looked for only where the plasmon lies under 5 eV.", "At 633 nm, depending on the polarisation, it reflects 45% along a, 53% along b and 44% along c, a contrast of 9 points.", "Between 0.5 and 5 eV, a small sphere of it in water absorbs with its most prominent peak at 0.87 eV, where its cross-section for each volume is 5.2 μm² per μm³ and ε is −3.8 + 13i for the polarisation that absorbs most. By 5 eV that cross-section has risen further, to 36. The sphere's plasmon needs ε₁ near −3.5 and a small ε₂.", "From 4.50 eV to 6.00 eV, ε₁ is negative for one polarisation and positive for another, and that is the widest of several such stretches. But to count as hyperbolic it has to be larger in size than ε₂ in both, and no such range is 0.05 eV wide. Within that stretch it comes nearest at 4.76 eV, where ε is −2.0 + 16i along a, −0.22 + 13i along b and 1.9 + 15i along c."]}, "run_times": {"this_property": ["r²SCAN single point with independent-particle optics (12 atoms, 324 k-points, 162-point k-mesh for the optics, 170 bands, k·p interpolation between the k-points): 4.4 min on 4 vCPUs (Intel Xeon)."]}}